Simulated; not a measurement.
{"material": "amorphous Ta₇₃Ti₂₂Bi₅ oxide", "family": "optical oxide films and glasses", "design": {"base": "Ta", "second": "Bi", "second_percent": 5, "third": "Ti", "third_percent": 22, "fourth": null, "fourth_percent": 0}, "nominal_atomic_percent": {"Bi": 1.5, "O": 70.06, "Ta": 21.86, "Ti": 6.59}, "method": "One cell of this glass, which learned potentials quenched from the melt and DFT then relaxed. One cell's values scatter about the glass's. Springs kept the hot anions from pairing. So fast a quench leaves more disorder than a real glass has, and the composition may really crystallise or unmix. VASP then calculated the cells in r²SCAN+rVV10 at one k-point, without spin. A cell counts as relaxed if no force is over 0.15 eV/Å. A learned potential proposes how the ions follow a strain or a field, and directions in which it slides are pinned. That can leave one cell's modulus a fifth too high. The moduli are Voigt's averages, an upper bound. Neighbours are counted within 1.32 times the cation's usual distance to its three nearest anions, and their means are over the cations. The mean bond length averages each kind of bond's median. The formation energy is from the elements' crystals and molecules, whose runs had their own cutoff and k-meshes, with no correction. The electrons' responses are plain r²SCAN's. The spectrum is of independent electrons on a finer mesh, with the empty bands raised by HSE06's shift. Tauc's line is fitted where α is 30,000 to 200,000 per cm, and no gap is given where it ends well below the cells' lowest transitions. The index is at 633 nm, from ε∞ in a finite field, with that spectrum's dispersion.", "check_against_measurements": {"summary": "Against measurements on dense films and bulk glasses of oxides and oxynitrides, this method's mean error, and its root-mean-square error in a change, were: density 1% low and 5% (45 cases); Young's modulus 18% low and 21% (29 cases); index 1% high and 3% (34 cases); dielectric constant κ 3% low and 37% (76 cases); Tauc gap 13% low and 23% (31 cases, and 1 with no value). Over amorphous materials of all sorts, they were 1% high and 2% for 50 bond lengths, and 1% high and 13% for 53 coordination numbers. No formation energy or thermal conductivity was compared.", "properties": {"density": {"bar": "met", "least_change_taken_as_resolved": "12%"}, "Young's modulus": {"bar": "missed, with an error in a change of 21% (23% among films), against a bar of 11% and 64% for predicting no change", "least_change_taken_as_resolved": "26%"}, "refractive index": {"bar": "missed, with an error in a change of 4.1% among films, against a bar of 3.5% and 19% for predicting no change", "least_change_taken_as_resolved": "7%"}, "dielectric constant κ": {"bar": "missed, with an error in a change of 37% (45% among films), against a bar of 15% and 90% for predicting no change", "least_change_taken_as_resolved": "57%"}, "Tauc gap": {"bar": "missed, with an error in a change of 23%, against a bar of 9% and 39% for predicting no change", "least_change_taken_as_resolved": "26%"}, "mean bond length": {"bar": "missed, with an error in a change of 2.7% among films, against a bar of 2% and 22% for predicting no change", "least_change_taken_as_resolved": "4%"}, "mean coordination number": {"bar": "missed, with an error in a change of 13% (15% among films), against a bar of 10% and 69% for predicting no change", "least_change_taken_as_resolved": "17%"}}}, "atoms_in_the_cell": {"Bi": 2, "O": 70, "Ta": 22, "Ti": 6}, "density_g_per_cm3": 7.318, "youngs_modulus_gpa": 102.401, "mean_coordination": 5.9, "mean_bond_length_angstrom": 1.996, "formation_energy_ev_per_atom": -2.997, "static_dielectric_constant": 22.171, "refractive_index": 2.217, "tauc_gap_ev": 4.328, "bulk_modulus_gpa": 67.536, "shear_modulus_gpa": 41.05, "electronic_dielectric_constant": 4.695, "hse06_gap_between_levels_at_gamma_ev": 4.194, "failures": [], "structure_from_the_learned_potential": {"cubic_cell_side_angstrom": 11.114, "positions_angstrom": {"Bi": [[0.469, 1.821, 3.46], [1.794, 0.154, 0.172]], "O": [[9.664, 10.688, 8.862], [9.646, 1.091, 3.521], [0.844, 7.893, 7.844], [7.602, 1.066, 0.726], [5.021, 7.932, 5.719], [5.637, 0.526, 9.871], [2.552, 4.105, 3.595], [7.094, 0.575, 4.487], [4.948, 6.87, 0.969], [6.31, 5.517, 10.485], [4.434, 10.383, 5.075], [2.088, 8.514, 5.802], [0.487, 4.716, 8.185], [3.815, 10.617, 0.63], [8.238, 9.709, 2.727], [4.428, 8.707, 2.874], [1.818, 5.631, 6.329], [1.378, 5.985, 1.814], [3.757, 4.807, 10.751], [4.494, 1.223, 7.304], [8.348, 5.202, 9.059], [9.652, 2.954, 7.948], [1.466, 6.434, 10.012], [3.234, 6.71, 4.029], [6.175, 9.588, 0.708], [10.921, 2.579, 5.552], [0.19, 4.879, 4.666], [8.399, 8.293, 8.097], [5.484, 4.788, 2.752], [2.185, 9.762, 3.596], [8.787, 4.146, 5.583], [9.503, 3.513, 10.6], [4.94, 2.341, 0.599], [7.422, 7.076, 1.931], [10.776, 1.352, 10.471], [8.086, 9.339, 5.526], [4.966, 4.939, 5.615], [9.131, 0.516, 6.163], [5.809, 7.702, 9.395], [5.285, 0.396, 2.519], [0.931, 2.218, 8.022], [2.292, 1.966, 1.184], [10.53, 9.592, 6.855], [2.012, 0.422, 5.947], [10.139, 6.954, 5.945], [4.75, 2.374, 4.354], [1.317, 3.633, 10.517], [6.996, 10.892, 7.809], [8.985, 10.089, 0.191], [10.571, 9.665, 4.347], [10.368, 5.878, 0.338], [6.685, 6.216, 7.48], [0.415, 11.017, 1.941], [7.204, 2.273, 6.853], [7.917, 1.845, 9.472], [1.688, 10.773, 8.549], [0.232, 8.802, 10.29], [3.11, 1.838, 9.571], [2.583, 3.029, 6.382], [3.533, 6.308, 8.385], [3.526, 8.098, 10.587], [0.578, 7.498, 3.924], [9.34, 5.443, 2.904], [10.312, 8.206, 1.636], [10.769, 3.231, 2.043], [7.698, 4.263, 0.928], [7.589, 6.475, 4.739], [8.332, 7.614, 10.738], [1.746, 8.515, 1.363], [5.978, 3.277, 9.098]], "Ta": [[9.653, 4.478, 1.307], [3.25, 2.98, 10.985], [5.779, 0.594, 0.633], [1.623, 5.892, 3.639], [0.935, 3.86, 6.444], [0.674, 7.213, 0.355], [0.6, 9.325, 2.76], [9.374, 5.664, 4.792], [7.526, 3.872, 10.032], [3.568, 8.779, 4.632], [8.713, 10.734, 4.218], [9.034, 0.613, 10.492], [4.501, 8.864, 1.035], [0.268, 9.6, 8.606], [4.363, 4.112, 4.049], [8.495, 10.016, 7.197], [11.076, 3.126, 9.421], [4.407, 6.516, 10.061], [7.546, 7.028, 9.189], [6.12, 1.501, 8.226], [6.08, 6.448, 5.828], [2.553, 1.23, 7.394]], "Ti": [[9.006, 2.411, 6.423], [6.391, 5.802, 1.394], [5.339, 0.609, 4.239], [1.729, 6.285, 8.083], [8.521, 8.597, 1.262], [0.252, 8.34, 5.713]]}}, "structure_relaxed_by_dft": {"cubic_cell_side_angstrom": 10.962, "positions_angstrom": {"Bi": [[0.773, 1.859, 3.068], [1.664, 10.916, 10.939]], "O": [[10.055, 10.34, 8.585], [10.499, 0.128, 3.832], [0.459, 7.232, 7.765], [7.46, 0.783, 0.522], [4.134, 8.115, 6.079], [5.467, 0.474, 9.663], [3.194, 4.141, 2.962], [7.712, 1.105, 4.134], [5.006, 6.891, 1.45], [5.95, 5.53, 10.336], [4.937, 10.551, 5.144], [1.588, 8.786, 6.216], [0.714, 4.399, 7.887], [3.686, 10.459, 0.694], [8.276, 9.734, 2.589], [4.012, 8.773, 3.337], [1.369, 5.751, 5.849], [1.904, 6.177, 1.818], [3.636, 4.692, 10.843], [4.406, 1.539, 7.311], [8.046, 5.477, 8.826], [9.72, 3.268, 7.103], [1.839, 6.195, 9.739], [3.798, 6.096, 4.368], [5.834, 9.394, 1.012], [10.283, 2.626, 4.808], [0.81, 4.327, 3.976], [7.967, 8.43, 8.333], [6.244, 4.887, 2.934], [1.973, 10.116, 3.778], [7.939, 4.06, 5.029], [9.415, 3.894, 10.136], [4.813, 2.203, 0.609], [7.715, 7.046, 2.576], [10.225, 1.399, 10.249], [7.747, 9.42, 5.539], [4.939, 4.562, 5.859], [9.178, 0.493, 6.142], [5.257, 7.788, 9.586], [5.51, 0.518, 2.588], [0.718, 1.678, 8.076], [2.156, 1.827, 1.171], [10.143, 8.875, 6.676], [2.587, 0.186, 5.918], [9.641, 6.294, 5.327], [4.918, 2.45, 4.305], [1.19, 3.457, 10.299], [7.569, 0.05, 8.416], [8.85, 9.658, 10.891], [10.149, 8.75, 4.254], [10.707, 5.873, 0.433], [6.151, 6.498, 7.602], [0.338, 10.903, 1.663], [7.006, 1.934, 6.592], [7.79, 2.219, 9.365], [2.034, 10.448, 8.299], [0.739, 8.637, 9.929], [3.01, 1.818, 9.401], [1.891, 2.775, 6.125], [3.608, 6.062, 7.986], [3.148, 7.688, 10.932], [1.203, 7.494, 3.917], [9.28, 5.103, 2.815], [10.461, 8.148, 1.531], [10.464, 2.881, 1.702], [7.702, 4.447, 0.786], [6.594, 6.65, 4.996], [7.701, 7.244, 0.128], [1.875, 8.794, 1.525], [5.751, 3.42, 8.882]], "Ta": [[9.704, 4.438, 1.114], [3.154, 2.864, 10.921], [5.58, 0.381, 0.625], [2.06, 5.724, 3.632], [0.41, 3.847, 5.896], [1.12, 7.266, 0.382], [0.491, 9.415, 2.915], [8.189, 5.746, 4.283], [7.357, 4.082, 9.831], [3.33, 9.532, 5.075], [8.769, 10.476, 4.249], [8.675, 0.388, 10.055], [4.132, 8.664, 1.488], [0.61, 9.21, 8.077], [4.78, 4.269, 3.96], [8.588, 9.893, 7.183], [10.852, 2.983, 9.143], [4.017, 6.304, 9.888], [7.013, 7.124, 9.215], [6.065, 1.656, 8.241], [5.097, 6.46, 6.116], [2.513, 1.25, 7.413]], "Ti": [[8.647, 2.431, 5.826], [6.612, 6.09, 1.439], [5.817, 0.906, 4.247], [1.684, 5.943, 7.89], [8.627, 8.464, 1.312], [0.167, 7.607, 5.538]]}}, "run_times": ["melt and quench on the learned potential PET-MAD-S 1.6 (with VASP's single points, to correct its pressure), 6 runs (97 to 100 atoms): 6,281 to 10,776 s each on 4 vCPUs (AMD EPYC).", "r²SCAN+rVV10 relaxation in VASP, 6 runs (97 to 100 atoms): 773 to 5,877 s each on 16 vCPUs (AMD EPYC, Intel Xeon).", "r²SCAN response to a field in VASP, 4 runs (97 to 100 atoms): 1,307 to 2,463 s each on 16 vCPUs (AMD EPYC, Intel Xeon).", "r²SCAN+rVV10 force constants in VASP, 4 runs (97 to 100 atoms): 537 to 1,072 s each on 16 vCPUs (AMD EPYC, Intel Xeon).", "r²SCAN+rVV10 elastic constants in VASP, 5 runs (97 to 100 atoms): 854 to 1,684 s each on 16 vCPUs (AMD EPYC, Intel Xeon).", "HSE06 levels in VASP, 4 runs (97 to 100 atoms): 247 to 451 s each on 16 vCPUs (AMD EPYC).", "r²SCAN optical spectrum in VASP, 4 runs (97 to 100 atoms): 564 to 952 s each on 16 vCPUs (AMD EPYC, Intel Xeon).", "r²SCAN+rVV10 elastic constants in VASP, with no result: 1,179 s on 16 vCPUs (AMD EPYC)."]}